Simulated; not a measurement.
{"formula": "Co(IO3)2", "space_group": "P2_1", "property": "Bader charges", "method": {"name": "r²SCAN, with Bader's analysis of the density", "program": "our DFT code", "known_error": "In our tests on over 100 crystals, our DFT code's and VASP's mean charges of an element differed by 0.01 e in the median, and by about 0.3 e at most, in perchlorates, where our DFT code's match a calculation with all the electrons."}, "notes": ["A Bader charge is not an oxidation state: in a salt it's usually smaller, and in an alloy it also counts how the atoms share the space.", "Our own script averages the atoms' charges, and gives any maximum of the density on a bond between two like atoms of a non-metal or metalloid to those atoms.", "The values leave out spin–orbit coupling.", "The remaining notes are on the crystal's structure and ground state.", "r²SCAN can choose the wrong magnetic order, or give one to a crystal that really has none."], "caution": "The crystal's structure or ground state is in some doubt; see the notes after the results.", "structure": {"cell": {"a": 5.505, "b": 5.097, "c": 9.442, "beta": 90.24}, "sites": [["Co", "2a", 0.2333, 0, 0.246], ["I", "2a", 0.2613, 0.4339, 0.5677], ["I", "2a", 0.2678, 0.9118, 0.9009], ["O", "2a", 0.0164, 0.7681, 0.376], ["O", "2a", 0.088, 0.7144, 0.7772], ["O", "2a", 0.1489, 0.7866, 0.0678], ["O", "2a", 0.3384, 0.2192, 0.4198], ["O", "2a", 0.4491, 0.2245, 0.1047], ["O", "2a", 0.4663, 0.2817, 0.6964]], "relaxed_in": "r²SCAN", "starting_structure": "a calculated one from the Materials Project"}, "values": {"mean_charges_e": {"Co": 1.48, "I": 2.7, "O": -1.15}, "mean_basin_volumes_Å3": {"Co": 9.1, "I": 16.5, "O": 15.1}}, "ground_state": {"method": "r²SCAN", "program": "our DFT code", "energy_above_hull_meV_per_atom": 17, "magnetic_order": "ferromagnetic"}, "notes_on_the_results": {"notes": ["The remaining notes are on the crystal's structure and ground state.", "Without a U, the gap in r²SCAN of a compound with moments on an open d shell can be several times too narrow."]}, "run_times": {"this_property": ["Our DFT code, r²SCAN single point with Bader charges (18 atoms, 192 k-points, spin-polarised): 1.7 min on 16 vCPUs (AMD EPYC)."]}}